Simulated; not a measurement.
{"formula": "Ag6CrSiO8", "space_group": "I4_1/amd", "property": "phonon spectrum", "method": {"name": "harmonic phonons by finite displacements in r²SCAN", "program": "The DFT code for the forces and phonopy 4.13 for the interpolation, with our own scripts for the force constants and sums", "known_error": "In our tests on crystals that r²SCAN makes metals without moments, the entropy at 298 K was typically 2% from the measured one and at worst 13% too low (13 crystals), the highest optical frequency at Γ, without any longitudinal shift, typically 4% and at worst 14% (14), and the zone's boundary wasn't tested."}, "notes": ["The force constants are from frozen waves at 4 distinct wavevectors, on a superlattice that is at least 13 Å across. The softest waves were calculated again with more k-points.", "The electrons are smeared by 0.15 eV, which weakens any anomaly that comes from the Fermi surface.", "The sums over the modes are given whether or not the crystal survives to each temperature, and leave out anharmonicity, thermal expansion and the electrons' part.", "The k-points can move a metal's low modes far: in our tests a denser mesh raised one by half in one metal, and made a large imaginary one real in another.", "An instability that the Fermi surface causes between the calculated wavevectors could be missed, as could a weak one to a uniform strain.", "The Debye temperature is that of a Debye spectrum with the same mean frequency, and can lie far from the usual one, which rests on the sound waves.", "The dispersion's lines are in the reciprocal axes of the conventional cell, and run from Γ up to the wave that doubles the primitive cell. A point with * is interpolated, which is least sure for the lowest branches, and can make a real mode imaginary. Only the lowest and the highest modes are listed, and … stands for the rest.", "Wavevectors q are in the reciprocal axes of the conventional cell."], "caution": "Some of these results are doubtful; see the notes after them.", "structure": {"origin_choice": 2, "cell": {"a": 6.952, "c": 18.215}, "sites": [["Ag", "8e", 0, 0.25, 0.1386], ["Ag", "16f", 0.2927, 0, 0], ["Cr", "4a", 0, 0.75, 0.125], ["Si", "4b", 0, 0.25, 0.375], ["O", "16h", 0, 0.0544, 0.9261], ["O", "16h", 0, 0.0562, 0.3234]], "relaxed_in": "r²SCAN", "starting_structure": "a calculated one from the Materials Project"}, "values": {"has_imaginary_modes": false, "highest_frequency_cm-1": 926, "optical_frequencies_at_gamma_cm-1": [36, 51, 51, 56, 56, 60, 60, 61, 61, 62, 64, 65, 70, 70, 76, 76, 77, 81, 85, 87, 87, 93, 95, 97, 97, 109, 111, 114, 114, 114, 123, 125, 125, 133, 146, 146, 148, 148, 157, 157, 163, 166, 168, 177, 177, 206, 206, 213, 213, 242, 252, 303, 303, 306, 306, 310, 341, 350, 353, 360, 373, 374, 376, 384, 384, 393, 393, 404, 415, 418, 446, 469, 473, 497, 497, 503, 503, 799, 805, 849, 849, 849, 853, 861, 861, 862, 868, 868, 873, 883, 903, 903, 926], "frequencies_at_zone_boundary_cm-1": {"q = (0, 0, 1)": [32, 32, 36, 36, 47, 47, 51, 51, 63, 63, 63, 63, 64, 64, 70, 70, 71, 71, 72, 72, 85, 85, 85, 85, 90, 90, 100, 100, 110, 110, 120, 120, 124, 124, 128, 128, 146, 146, 146, 146, 149, 149, 159, 159, 165, 165, 180, 180, 211, 211, 214, 214, 259, 259, 280, 280, 291, 291, 342, 342, 347, 347, 365, 365, 375, 375, 379, 379, 397, 397, 413, 413, 453, 453, 460, 460, 488, 488, 509, 509, 802, 802, 849, 849, 851, 851, 861, 861, 867, 867, 868, 868, 904, 904, 913, 913], "q = (1/2, 0, 1/2)": [39, 42, 43, 45, 48, 52, 53, 53, 59, 59, 60, 61, 69, 70, 72, 76, 77, 79, 80, 82, 82, 86, 89, 90, 92, 94, 96, 97, 107, 111, 116, 117, 119, 121, 129, 133, 134, 140, 140, 146, 147, 152, 157, 167, 174, 176, 181, 186, 203, 204, 209, 211, 254, 257, 273, 273, 306, 324, 325, 340, 350, 356, 367, 371, 378, 381, 386, 386, 392, 394, 404, 410, 427, 449, 458, 461, 496, 503, 507, 509, 800, 803, 846, 855, 855, 855, 856, 863, 866, 867, 868, 877, 898, 901, 912, 914], "q = (1/2, 1/2, 0)": [47, 47, 54, 54, 58, 58, 58, 58, 63, 63, 64, 64, 71, 71, 72, 72, 81, 81, 84, 84, 87, 87, 89, 89, 90, 90, 97, 97, 104, 104, 106, 106, 109, 109, 120, 120, 124, 124, 131, 131, 145, 145, 154, 154, 161, 161, 190, 190, 223, 223, 225, 225, 261, 261, 290, 290, 306, 306, 336, 336, 352, 352, 368, 368, 379, 379, 388, 388, 389, 389, 406, 406, 441, 441, 453, 453, 504, 504, 504, 504, 802, 802, 848, 848, 848, 848, 863, 863, 866, 866, 871, 871, 906, 906, 912, 912]}, "dispersion_cm-1": {"(ζ, 0, 0)": {"ζ = 0": [0, 0, 0, 36, 51, 51, 56, 56, 60, 60, 61, 61, 62, 64, 65, 70, 70, 75, 76, 77, 81, 85, "…", 868, 868, 873, 883, 903, 903, 926], "ζ = 1/2*": [37, 43, 43, 45, 50, 50, 51, 55, 59, 59, 61, 64, 69, 70, 72, "…", 878, 897, 901, 913, 913], "ζ = 1": [32, 32, 36, 36, 47, 47, 51, 51, 63, 63, 63, 63, 64, 64, 70, 70, 71, 71, 72, 72, 85, 85, 85, 85, 90, 90, 100, 100, 110, 110, "…", 861, 861, 867, 867, 868, 868, 904, 904, 913, 913]}, "(ζ, ζ, 0)": {"ζ = 0": [0, 0, 0, 36, 51, 51, 56, 56, 60, 60, 61, 61, 62, 64, 65, 70, 70, 75, 76, 77, 81, 85, "…", 868, 868, 873, 883, 903, 903, 926], "ζ = 1/4*": [27, 34, 46, 48, 54, 55, 56, 56, 60, 61, 62, 63, 63, 65, 70, "…", 877, 889, 905, 910, 917], "ζ = 1/2": [47, 47, 54, 54, 58, 58, 58, 58, 63, 63, 64, 64, 71, 71, 72, 72, 81, 81, 84, 84, 87, 87, 89, 89, 90, 90, 97, 97, 104, 104, "…", 863, 863, 866, 866, 871, 871, 906, 906, 912, 912]}, "(0, 0, ζ)": {"ζ = 0": [0, 0, 0, 36, 51, 51, 56, 56, 60, 60, 61, 61, 62, 64, 65, 70, 70, 75, 76, 77, 81, 85, "…", 868, 868, 873, 883, 903, 903, 926], "ζ = 1/2*": [18, 18, 37, 39, 46, 46, 53, 53, 57, 61, 61, 62, 62, 67, 67, 71, 71, 74, 75, 78, 79, "…", 868, 868, 871, 894, 903, 903, 924], "ζ = 1": [32, 32, 36, 36, 47, 47, 51, 51, 63, 63, 63, 63, 64, 64, 70, 70, 71, 71, 72, 72, 85, 85, 85, 85, 90, 90, 100, 100, 110, 110, "…", 861, 861, 867, 867, 868, 868, 904, 904, 913, 913]}}, "density_of_states": {"bin_width_cm-1": 50, "percent_of_modes": [4, 24, 15, 7, 5, 4, 5, 10, 4, 4, 3, 0, 0, 0, 0, 0, 4, 9, 4]}, "mean_frequency_cm-1": 314, "mean_frequency_by_element_cm-1": {"Ag": 98, "Cr": 427, "Si": 538, "O": 434}, "debye_temperature_of_the_mean_frequency_K": 603, "widest_gap_cm-1": 288, "branch_groups": [{"branches": 48, "range_cm-1": [0, 191], "kinetic_energy_percent": {"Ag": 71, "O": 22}}, {"branches": 4, "range_cm-1": [202, 226], "kinetic_energy_percent": {"O": 66, "Si": 22}}, {"branches": 24, "range_cm-1": [235, 473], "kinetic_energy_percent": {"O": 84}}, {"branches": 4, "range_cm-1": [488, 511], "kinetic_energy_percent": {"O": 82, "Si": 15}}, {"branches": 2, "range_cm-1": [799, 805], "kinetic_energy_percent": {"O": 100}}, {"branches": 14, "range_cm-1": [845, 926], "kinetic_energy_percent": {"O": 68, "Si": 18, "Cr": 14}}], "zero_point_energy_meV_per_atom": 58.4, "vibrational_free_energy_meV_per_atom": {"50 K": 58, "100 K": 54, "200 K": 37, "298 K": 12, "600 K": -102, "1000 K": -310}, "vibrational_entropy_J_per_K_mol_atoms": {"50 K": 4.3, "100 K": 10.8, "200 K": 20.9, "298 K": 28.3, "600 K": 43.4, "1000 K": 55.6}, "isochoric_heat_capacity_J_per_K_mol_atoms": {"50 K": 7.0, "100 K": 12.0, "200 K": 17.1, "298 K": 19.8, "600 K": 23.1, "1000 K": 24.2}, "isochoric_specific_heat_at_298_K_J_per_g_K": 0.37, "mean_on_site_force_constant_N_per_m": {"Ag": 85, "Cr": 910, "Si": 622, "O": 244}, "rms_displacement_along_one_axis_at_298_K_Å": {"Ag": 0.118, "Cr": 0.091, "Si": 0.086, "O": 0.121}, "rms_displacement_along_one_axis_at_0_K_Å": {"Ag": 0.045, "Cr": 0.041, "Si": 0.044, "O": 0.064}, "rms_displacement_by_axis_at_298_K_Å": {"Ag": {"c": 0.117, "perpendicular to c": 0.119}, "Cr": {"c": 0.092, "perpendicular to c": 0.091}, "Si": {"c": 0.088, "perpendicular to c": 0.085}, "O": {"c": 0.124, "perpendicular to c": 0.119}}}, "ground_state": {"method": "r²SCAN", "program": "dft", "energy_above_hull_meV_per_atom": 0, "magnetic_order": "none"}, "notes_on_the_results": {"notes": ["The zone's boundary is listed only where a wave doubles the cell. The softest mode there has 74% of its kinetic energy on Ag and 18% on O, and moves the atoms mostly perpendicular to c.", "It's calculated as a metal, without LO–TO splitting, so if the real crystal has a gap, the top of each band of modes may be too low.", "The remaining notes are on the crystal's structure and ground state.", "The ground state's bands, in r²SCAN, touch or overlap only slightly, and that functional can close a real gap."]}, "run_times": {"this_property": ["r²SCAN single point, 77 runs: from 24 s (32 atoms, 128 k-points) to 7.6 min (64 atoms, 128 k-points) on 16 vCPUs, summing to 3.9 h.", "phonopy, phonon spectrum and thermal properties from given force constants (32 atoms): 2 s on 4 vCPUs (AMD EPYC).", "phonopy, phonon density of states from given force constants (32 atoms): 1 s on 4 vCPUs (AMD EPYC).", "phonopy, phonon dispersion from given force constants (32 atoms): 1 s on 4 vCPUs (AMD EPYC).", "Together these used 62 vCPU-hours."]}}